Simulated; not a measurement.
{"fragment": "Ru(CH3C(O)CHC(CH2)O)(acac)2", "formula": "RuC15H20O6", "abbreviations": {"acac": "acetylacetonate, C5H7O2"}, "face": "Ru(10-15)", "about": "Part of a network of reactions for the thermal atomic layer deposition of Ru on itself. The slab was cut from the crystal at rev-vdW-DF2's lattice (a = 2.711, c = 4.276 Å), and is 7.2 Å thick, with its lowest 50% of atoms held. It has narrow (0001) terraces, between steps of both close-packed sorts. In rev-vdW-DF2's tests of this slab with Cl, CO and an adatom, a finer k-mesh than the energies' moved an energy of adsorption by up to 0.01 eV (0.6%), a wider cell (where the site was the same) by 0.01 eV (0.6%), and more held layers by 0.13 eV (7.0%), where the percentages are of those energies' mean size.", "method": "Plane-wave PAW DFT. rev-vdW-DF2 made the structures and vibrations, from starts that learned potentials proposed, and r²SCAN+rVV10, optB88-vdW and RPBE are single points on those structures. optB88-vdW is close kin to rev-vdW-DF2, so their agreement shows little, and RPBE has no dispersion, so it binds large fragments too weakly. A star marks what is adsorbed. Each fragment is alone in its cell on a clean face, where a film that grows is crowded and rough. Energies are electronic, with no zero-point energy unless they say so. The slab is Ru100, with its lowest 50 atoms held, in a cell of 1.69 nm² by 27.5 Å, with a dipole correction. Its k-mesh is 2×2 shifted for structures and 2×2 shifted for energies, which are extrapolated from a Gaussian smearing of 0.2 eV. Each energy had a search for lower electronic states. rev-vdW-DF2's also tested for a magnet, and the other methods have spin only where it found one. Free molecules and solids were relaxed in rev-vdW-DF2 too, in cells and meshes of their own, and each method has one cutoff for them and the slab. Atoms count as bonded within 1.22 times the sum of their covalent radii plus 0.1 Å, and hollows of different stacking aren't told apart. Wavenumbers are with the slab held still, so by the reduced mass the stretch of a bond to one of its atoms is too low, by up to about half where that atom is much the lighter.", "search": "The learned potential PET-MAD relaxed 112 starts, which were made by docking it at random sites. It then tried 96 changes to the lowest. Another learned potential relaxed 144 more starts. DFT relaxed 4 of the proposed structures.", "known_errors": ["Against 9 binding energies of H, O and small molecules on Ru, Rh and Ir, derived from measurements, the mean absolute error was 0.33 eV (29% of the mean size) in rev-vdW-DF2, 0.49 (43%) in r²SCAN+rVV10, 0.33 (29%) in optB88-vdW and 0.29 (25%) in RPBE. In rev-vdW-DF2, all of them were too strong. RPBE's error is mostly that of NH₃ and two alkanes, which it binds too weakly or not at all. In rev-vdW-DF2, 7 differences between them of over 0.2 eV (0.61 on average) were 25% off, and 100% had the right sign. So rev-vdW-DF2 missed our pass mark (0.2 eV and 25%, with differences under 50% off and 85% right in sign). Trends between faces are barely tested. No measured case had a halogen, a precursor or a large ligand, or was on Mo or a compound.", "In all 26 whole reactions that were checked against tabulated enthalpies (of metal halides, carbonyls and RuO₄), all four methods put the way from the gaseous precursor to the film too far uphill, by a mean 1.6 to 1.9 eV a molecule (47% to 57% of the mean size). Their spread doesn't show this error, and how it's shared among the steps is unknown.", "A random 75 early fragments were searched again, about three times as hard and from another seed. In rev-vdW-DF2 that found a state over 0.1 eV lower (3% of a mean formation energy) in 6 of them, by at most 0.8 eV. The larger ones among them had had about 50 to 65 starts on PET-MAD, where later ones have 112."], "first_starts_that_became_something_else_on_PET-MAD": {"Ru(CH3C(O)CHC(CH2)O)(acac)* + acac*": 4, "Ru(acac)2* + CH3C(O)CHC(CH2)O*": 3, "Ru(CH3C(O)CHC(CH2)O)(CH3C(O)CC(CH3)O)(acac)* + H*": 2, "Ru(CH3C(O)CHC(CH)O)(acac)2* + H*": 2, "others": 5}, "formation_energy_eV": {"reaction": "Ru(solid) + 15 CH4(g) + 6 H2O(g) → Ru(CH3C(O)CHC(CH2)O)(acac)2* + 26 H2(g)", "rev-vdW-DF2": 11.29, "r²SCAN+rVV10": 12.36, "optB88-vdW": 10.71, "RPBE": 18.87, "range": "8.16 eV, 61% of their mean size (1.65 eV without RPBE)", "signs": "agree"}, "in_rev-vdW-DF2": {"bonded": "Ru to 2 Ru; C to 1 Ru (×8); O to 1 Ru (×4)", "bonds_to_the_slab_Å": {"Ru1–Ru(s)": [2.55, 2.73], "C2–Ru(s)": [2.18], "C5–Ru(s)": [2.38], "C7–Ru(s)": [2.22], "O14–Ru(s)": [2.16], "C19–Ru(s)": [2.28], "C21–Ru(s)": [2.2], "O28–Ru(s)": [2.01], "C33–Ru(s)": [2.44], "O34–Ru(s)": [2.23], "C35–Ru(s)": [2.18], "C37–Ru(s)": [2.33], "O42–Ru(s)": [2.0]}, "own_bonds_Å": {"C2–C5": 1.46, "Ru1–O6": 2.03, "C5–O6": 1.32, "C5–C7": 1.45, "C7–C9": 1.41, "C9–C10": 1.5, "Ru1–O14": 2.06, "C9–O14": 1.34, "C15–C19": 1.51, "Ru1–O20": 1.99, "C19–O20": 1.32, "C19–C21": 1.45, "C21–C23": 1.43, "C23–C24": 1.51, "C23–O28": 1.31, "C29–C33": 1.51, "Ru1–O34": 2.18, "C33–O34": 1.35, "C33–C35": 1.44, "C35–C37": 1.44, "C37–C38": 1.51, "C37–O42": 1.34}, "bader_charge_e": -1.75, "bader_charges_e": {"Ru1": 0.96, "C2": -0.17, "C5": 0.62, "O6": -1.06, "C7": -0.13, "C9": 0.56, "C10": 0.02, "O14": -1.08, "C15": -0.0, "C19": 0.61, "O20": -1.04, "C21": -0.13, "C23": 0.66, "C24": 0.01, "O28": -1.06, "C29": -0.0, "C33": 0.53, "O34": -1.05, "C35": -0.14, "C37": 0.55, "C38": 0.03, "O42": -1.04}, "work_function_eV": {"clean": 4.87, "with_it": 4.14}, "d_band_centre_of_the_bonded_atoms_when_clean_eV": -1.38, "largest_move_of_a_slab_atom_Å": 0.13, "wavenumbers_cm-1": "46 61 68 71 99 100 111 115 118 120 140 143 145 148 152 170 186 191 196 201 206 218 228 240 249 261 276 282 294 311 313 326 334 350 369 380 396 397 413 434 440 460 483 484 501 522 562 564 574 577 586 614 621 657 781 804 816 824 864 865 869 875 900 901 954 968 968 977 983 987 991 995 998 1004 1013 1103 1140 1142 1192 1201 1222 1260 1270 1298 1310 1320 1328 1332 1336 1339 1344 1345 1383 1386 1391 1398 1403 1406 1408 1412 1413 1419 1421 1430 1444 1463 2854 2877 2913 2915 2915 2927 2937 2949 2969 2975 2978 2983 3012 3025 3038 3041 3053 3066 3067 3099", "poses_and_their_eV_above_it_on_the_structures_mesh": [["Ru to 2 Ru; C to 1 Ru (×8); O to 1 Ru (×4)", 0.0], ["Ru to 3 Ru; C to 1 Ru (×8); O to 1 Ru (×4)", 0.0], ["Ru to 4 Ru; C to 1 Ru (×7); O to 1 Ru (×4)", 0.14], ["Ru to 2 Ru; C to 1 Ru (×5); O to 1 Ru (×4)", 0.19]], "structure_Å": "Ru1 0.00 0.00 1.62; C2 0.79 -4.19 2.01; H3 1.84 -4.12 2.31; H4 0.26 -5.03 2.50; C5 0.07 -2.92 2.05; O6 0.73 -1.79 2.23; C7 -1.38 -2.96 1.99; H8 -1.83 -3.95 2.07; C9 -2.29 -1.89 2.01; C10 -3.74 -2.13 2.29; H11 -4.04 -3.14 1.97; H12 -3.90 -2.04 3.38; H13 -4.37 -1.40 1.78; O14 -1.94 -0.60 1.97; C15 3.44 -0.82 2.38; H16 3.01 -1.55 1.67; H17 4.54 -0.90 2.40; H18 3.07 -1.10 3.38; C19 3.02 0.59 2.04; O20 1.74 0.91 1.90; C21 3.98 1.64 2.28; H22 4.96 1.31 2.63; C23 3.82 3.06 2.21; C24 4.99 3.92 2.61; H25 4.83 4.24 3.66; H26 5.03 4.83 1.99; H27 5.95 3.40 2.55; O28 2.68 3.69 2.03; C29 -1.36 4.23 2.05; H30 -0.64 4.69 1.34; H31 -0.85 4.18 3.03; H32 -2.26 4.85 2.15; C33 -1.69 2.81 1.66; O34 -0.58 2.08 1.38; C35 -2.93 2.20 2.04; H36 -2.92 1.17 2.38; C37 -4.24 2.81 1.97; C38 -5.42 2.00 2.43; H39 -5.22 0.92 2.43; H40 -5.69 2.32 3.46; H41 -6.29 2.19 1.78; O42 -4.48 4.13 1.86; Ru(s) 0.49 -0.29 -0.87; Ru(s) -2.08 -0.16 -0.14; Ru(s) 0.59 -4.80 -0.07; Ru(s) -0.83 -2.55 -0.13; Ru(s) 3.81 1.49 0.09; Ru(s) 2.44 3.89 0.05; Ru(s) -3.30 2.30 -0.10; Ru(s) -0.78 2.07 -0.84; Ru(s) -4.57 4.62 -0.08"}, "run_times": ["a search for a fragment's poses with the learned potential PET-MAD (142 atoms): 1,549 s on 16 vCPUs (AMD EPYC).", "relaxations with a learned potential, and not DFT (142 atoms): 59 s on one shared H100.", "rev-vdW-DF2 relaxation of a slab, 5 runs (100 to 142 atoms): 60 to 1,432 s each on 16 vCPUs (AMD EPYC, Intel Xeon).", "rev-vdW-DF2 single point on a slab, with a search for lower electronic states, 3 runs (100 to 142 atoms): 54 to 2,161 s each on 16 vCPUs (AMD EPYC, Intel Xeon).", "r²SCAN+rVV10 single point on a slab, with a search for lower electronic states, 2 runs (100 to 142 atoms): 415 to 431 s each on 16 vCPUs (AMD EPYC).", "optB88-vdW single point on a slab, with a search for lower electronic states, 2 runs (100 to 142 atoms): 94 to 97 s each on 16 vCPUs (AMD EPYC).", "RPBE single point on a slab, with a search for lower electronic states, 2 runs (100 to 142 atoms): 62 to 89 s each on 16 vCPUs (AMD EPYC, Intel Xeon).", "rev-vdW-DF2 force constants of an adsorbate by finite differences in the DFT code, 7 runs (142 atoms): 1,534 to 5,902 s each on 16 vCPUs (AMD EPYC, Intel Xeon)."]}